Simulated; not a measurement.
{"formula": "YPd4Pt", "space_group": "C2/m", "property": "electric field gradients and quadrupole couplings", "method": {"name": "r²SCAN", "program": "our DFT code", "known_error": "These runs use's own PAW data, which differ from the ground state's."}, "notes": ["The gradients are for atoms at rest. Vzz is the tensor's principal value of largest size. A coupling is the size of eQVzz/h, for the isotope's tabulated quadrupole moment Q (Stone, IAEA, INDC(NDS)-0833, 2021). A site's number counts its element's sites in the structure's order.", "Spin–orbit coupling is left out, which can move the gradients at and beside Pt. In our tests it moved some heavy elements' by next to nothing, and Bi's in Bi₂Se₃ by over half.", "We haven't compared a gradient at Pt with measurement, so the known error doesn't cover it."], "caution": "Some of these results are doubtful; see the notes after them.", "values": {"sites": {"Y": {"Vzz_1e21_V_per_m2": -1.81, "asymmetry": 0.13}, "Pd1": {"Vzz_1e21_V_per_m2": -5.63, "asymmetry": 0.33, "isotope": "105Pd", "quadrupole_coupling_size_MHz": 89.8, "highest_NQR_line_MHz": 26.4}, "Pd2": {"Vzz_1e21_V_per_m2": 4.94, "asymmetry": 0.87, "isotope": "105Pd", "quadrupole_coupling_size_MHz": 78.9, "highest_NQR_line_MHz": 21.3}, "Pt": {"Vzz_1e21_V_per_m2": 20.3, "asymmetry": 0.05, "Vzz_axis": "towards a neighbouring Y"}}}, "structure": {"cell": {"a": 4.931, "b": 8.674, "c": 4.874, "beta": 108.37}, "sites": [["Y", "2a", 0, 0, 0], ["Pd", "4g", 0, 0.3363, 0], ["Pd", "4h", 0, 0.1752, 0.5], ["Pt", "2d", 0, 0.5, 0.5]], "relaxed_in": "r²SCAN", "starting_structure": "a calculated one from the Alexandria database"}, "ground_state": {"method": "r²SCAN", "program": "our DFT code", "energy_above_hull_meV_per_atom": 30, "magnetic_order": "none"}, "notes_on_the_results": {"notes": ["By Löwdin's projections in our DFT code, Pt's d orbitals hold 9.06 electrons, and dxy + dx²−y² − (dxz + dyz)/2 − dz² is 0.00, with z along the axis of Vzz. These counts move charge from anions to cations, so they compare only between sites with like neighbours, and to about 0.03 electron. A positive imbalance makes Vzz more positive, but uneven p orbitals, which aren't counted, often outweigh it.", "The gradient at Pd1, Pd2 and Pt is what is left of large parts that cancel. In our repeats of gradients over 0.3 × 10²¹ V/m² that passed our other checks, our DFT code's and VASP's sizes differed by over a quarter at 3 of 36 sites of Pd.", "At Y, Pd1 and Pd2, a coarser mesh of k-points may change the gradient by up to a quarter, or by 0.04 × 10²¹ V/m² where it is small.", "Where the asymmetry is near 1, Vzz's sign and axis say little."]}, "run_times": {"this_property": ["Our DFT code, r²SCAN single point with electric field gradients (6 atoms, 4,500 k-points): 25 s on 16 vCPUs (Intel Xeon).", "Our DFT code, r²SCAN single point with electric field gradients on a coarser k-mesh as a check (6 atoms, 13×13×13 k-mesh): 64 s on 4 vCPUs (Intel Xeon).", "Our DFT code, r²SCAN single point (6 atoms, 10×10×10 k-mesh): 44 s on 4 vCPUs (AMD EPYC).", "Together these used 14 vCPU-minutes."]}}